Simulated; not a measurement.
{"formula": "WNi4Pt4", "space_group": "I4/mmm", "property": "optical response and colour of a metal", "method": {"name": "r²SCAN", "program": "dft", "known_error": "In our tests on 21 metals, its reflectance near 633 nm missed the measured one by 4 percentage points in the median, but by 19 to 28 in copper, TiN and AuAl₂, and in an earlier test by 38 in VN."}, "notes": ["The spectrum is that of independent particles, without local fields or spin–orbit coupling. The free electrons' damping isn't calculated, but taken as 0.1 eV. The transitions between bands are smeared by 0.1 eV, and their lifetimes, which would smooth peaks and dips, are left out.", "A reflectance is a flat surface's at normal incidence, and the colour is that of its mirror reflection in daylight. They and ε are means over polarisations. The film is free-standing and has that mean ε, and the sunlight is AM1.5G. The sphere is far smaller than the wavelength, and a value for a range is a mean over photon energy.", "These are the figures of the magnetic order that is given, and can change much with that order. The plasma energy and colour can be far off if the moments are false.", "The lowest plasmon is taken as the first energy at which ε₁ rises through zero with an ε₂ under 2, or under 5 if that zero is sharp.", "The remaining notes are on the crystal's structure and ground state.", "r²SCAN can give a metal moments that are too large, or that the real one lacks, and can choose the wrong order."], "caution": "The crystal's structure or ground state is in some doubt; see the notes after the results.", "structure": {"cell": {"a": 7.993, "c": 3.772}, "sites": [["W", "2a", 0, 0, 0], ["Ni", "8i", 0.3383, 0, 0], ["Pt", "8h", 0.3337, 0.3337, 0]], "relaxed_in": "r²SCAN", "starting_structure": "a calculated one from the Alexandria database"}, "values": {"unscreened_plasma_energy_of_free_electrons_eV": 4.54, "least_unscreened_plasma_energy_over_polarisations_eV": 4.1, "polarisation_of_plasmon_and_onset": "across c", "lowest_plasmon_eV": null, "interband_onset_eV": null, "reflectance_percent": {"450 nm": 69, "550 nm": 69, "633 nm": 68, "650 nm": 68}, "permittivity_at_633_nm": {"ε1": -9.1, "ε2": 40}, "interband_ε2": {"0.5 eV": 76, "0.75 eV": 65, "1 eV": 64, "1.25 eV": 53, "1.5 eV": 50, "2 eV": 40, "3 eV": 17, "5 eV": 6.1}, "plasmonic_quality_−ε1/ε2_at_633_nm": 0.23, "colour_CIELAB": {"L*": 87, "a*": -1, "b*": 0, "C*": 1}, "sunlight_absorbed_by_an_opaque_piece_percent": 31, "daylight_through_a_10_nm_film_percent": 11, "width_of_hyperbolic_range_eV": 0.0, "absorption_of_a_small_sphere_in_water_um2_per_um3": {"400 to 700 nm": 9.0, "700 to 1350 nm": 2.7}, "mean_interband_ε2_from_800_to_2500_nm": 60}, "ground_state": {"method": "r²SCAN", "program": "dft", "energy_above_hull_meV_per_atom": 97, "magnetic_order": "ferromagnetic", "kind_of_order_is_decided_in_this_method": false}, "notes_on_the_results": {"notes": ["The free electrons' plasma energy is 4.54 eV (4.7 across c and 4.1 along c). The plasmon is given for light polarised across c, where the crystal conducts best. That polarisation's ε₁ first rises through zero at 0.98 eV, but with an ε₂ of 61 that is too damped to count as a plasmon. That polarisation has no plasmon up to 24 eV.", "For light polarised across c, the ε₂ of the transitions between bands is already over 1 at 0.3 eV, the lowest energy that is looked at, so no onset is given.", "At 633 nm, depending on the polarisation, it reflects 69% across c and 66% along c, a contrast of 3 points.", "The absorption of a small sphere of it in water has no strong, clear peak between 0.5 and 5 eV, but rises to 87 μm² per μm³ by 5 eV. The sphere's plasmon needs ε₁ near −3.5 and a small ε₂.", "From 0.65 eV to 0.98 eV, ε₁ is negative for one polarisation and positive for another, and that is the widest of several such stretches. But to count as hyperbolic it has to be larger in size than ε₂ in both, and no such range is 0.05 eV wide. Within that stretch it comes nearest at 0.76 eV, where ε is −13 + 71i across c and 12 + 65i along c.", "The remaining notes are on the crystal's structure and ground state.", "The magnetic order is undecided, since the lowest states are too close to rank with confidence."]}, "run_times": {"this_property": ["r²SCAN single point with independent-particle optics (9 atoms, 1,296 k-points, 324-point k-mesh for the optics, 166 bands, k·p interpolation between the k-points, spin-polarised): 71 s on 16 vCPUs (AMD EPYC)."]}}